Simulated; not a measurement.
{"formula": "Sc2(SeO3)3·3H2O", "space_group": "R3c", "property": "relaxed structure and formation energy", "method": {"name": "r²SCAN", "program": "dft", "known_error": "On oxides and halides in our tests, it missed measured formation enthalpies by 0.07 eV per atom and volumes by 1% on average. Its competing phases and elements may have used any of our builds. Put on one zero, their energies agreed within 0.13 meV per atom in nine of ten, but about one magnetic run in fifty ended in another state."}, "notes": ["The hull is built from a list of measured and predicted phases of these elements, in the same method. Most of those were relaxed by a learned potential and then loosely by DFT, which in a few left the potential's cell as it was.", "In our tests the cohesive energies of 22 transition metals missed by 0.4 eV per atom on average, and a compound carries its elements' errors in proportion.", "The formation energy leaves out zero-point energy, which matters with so much hydrogen.", "A label such as Sc1 counts that element's sites, in the structure's order.", "Our list of phases has no other structure of this formula, so none was compared.", "The gap in r²SCAN is typically 20 to 30% too narrow, by our tests."], "structure": {"cell": {"a": 9.664, "c": 20.813}, "sites": [["Sc", "6a", 0, 0, 0], ["Sc", "6a", 0, 0, 0.2358], ["H", "18b", 0.0307, 0.4457, 0.1075], ["H", "18b", 0.1199, 0.2038, 0.3912], ["Se", "18b", 0.1636, 0.3871, 0.2835], ["O", "18b", 0.0641, 0.1955, 0.4311], ["O", "18b", 0.05, 0.2058, 0.7898], ["O", "18b", 0.1845, 0.4694, 0.7187], ["O", "18b", 0.182, 0.4759, 0.8446]], "relaxed_in": "r²SCAN", "before_relaxation": {"source": "a measured one from the Crystallography Open Database", "space_group": "R3c", "cell": {"a": 9.648, "c": 20.783}, "sites": [["Sc", "6a", 0, 0, 0], ["Sc", "6a", 0, 0, 0.2342], ["H", "18b", 0.0447, 0.4361, 0.1136], ["H", "18b", 0.0746, 0.2034, 0.389], ["Se", "18b", 0.1503, 0.387, 0.2823], ["O", "18b", 0.0515, 0.1926, 0.4336], ["O", "18b", 0.0695, 0.2051, 0.7896], ["O", "18b", 0.1911, 0.4664, 0.7191], ["O", "18b", 0.1932, 0.4716, 0.8435]]}}, "values": {"formation_energy_eV_per_atom": -1.59, "energy_above_hull_meV_per_atom": 0, "cohesive_energy_eV_per_atom": 4.36, "band_gap_eV": 5.07, "gap_is_direct": false, "least_direct_gap_eV": 5.1, "density_g_per_cm3": 3.11, "volume_Å3_per_atom": 12.2, "magnetic_order": "none", "dimensions_of_bonding": 3, "is_polar": true, "nearest_neighbours_Å": {"H–O": 0.97, "Se–O": 1.69, "Sc–O": 2.03}, "neighbours": {"Sc1 and Sc2": "6 O at 2.03 to 2.20 Å [ScO₆ octahedron, angles 82 to 94°]", "H1": "1 O at 0.98 Å, facing 1 O at 1.86 Å (O–H···O 176°)", "H2": "1 O at 0.97 Å, facing 1 O at 2.14 Å (O–H···O 158°)", "Se": "3 O (1 at 1.69, 1 at 1.70 and 1 at 1.72 Å) [SeO₃ trigonal pyramid]", "O1": "2 H at 0.97 and 0.98 Å (107° apart) and 1 Sc at 2.20 Å", "O2, O3 and O4": "1 Se at 1.69 to 1.72 Å and 1 Sc at 2.03 to 2.12 Å (Se–O–Sc 124 to 130°)"}, "lowest_mixture_of_other_formulas": [{"formula": "Sc2(SeO3)3", "space_group": "P6_3/m", "share_of_atoms": 0.609, "formation_energy_eV_per_atom": -1.937, "structure_is_from": "the Materials Project"}, {"formula": "H2O", "space_group": "Cmc2_1", "share_of_atoms": 0.391, "formation_energy_eV_per_atom": -1.045, "structure_is_from": "the Materials Project"}], "energy_above_that_mixture_meV_per_atom": -2}, "measured": ["Measured at an unlisted temperature: a = 9.648 Å and c = 20.783 Å (Johnston and Harrison, Journal of Solid State Chemistry 177, 4316, 2004; COD 1536243). The relaxed volume is 0.5% larger. In the measured cell, the relaxed fractional coordinates put every atom but H within 0.20 Å of its measured place, and every H within 0.44 Å. A measured place of H is often rough, above all where it was found with X-rays, which hardly see H and put it too near the atom that it is bonded to.", "Measured: volume 12.14 Å³/atom (diffraction)."], "notes_on_the_results": {"notes": ["DFT reaches this structure both by itself and after a learned potential has taken the relaxation's first steps. No distortion of lower symmetry was looked for, except any that an order of spins or orbitals brings, so the crystal may be unstable against one.", "Through its 6 O, Sc1 shares corners with 3 Se. Through its 6 O, Sc2 shares corners with 6 Se. Through its 3 O, Se shares corners with 3 Sc.", "The formation energy is relative to hcp Sc (ferromagnetic in r²SCAN, unlike the real metal; the moments lower that metal by about 40 meV per Sc atom), H₂ molecules, trigonal Se and O₂ molecules.", "The relaxed crystal is itself among the listed phases, one from the Materials Project, and the Materials Project or the COD lists a sample in its space group.", "No moments survive from a start with parallel spins.", "The band gap is indirect, from Γ to a point near k = (0.03, 0, 1.07). The least direct gap lies at the zone-boundary point k = (0, 0.5, 1). Here k is in the reciprocal axes of the conventional cell."]}, "run_times": {"relaxation_and_ground_state": ["The learned potential PET-MAD, first guess at the structure, which DFT may not use (46 atoms): 20 s on 4 vCPUs (AMD EPYC).", "r²SCAN single point, 3 runs (46 atoms): from 15 s (3×3×3 k-mesh, spin-polarised) to 17 s (80 k-points) on 16 vCPUs (AMD EPYC), summing to 49 s.", "r²SCAN relaxation, 2 runs (46 atoms): 18 s (16 k-points, 9 steps) and 26 s (3×3×3 k-mesh, 7 steps) on 16 vCPUs (AMD EPYC).", "r²SCAN single point with band energies, 3 runs (46 atoms, 3×3×3 k-mesh): from 23 s (bands at 31 k-points) to 33 s (bands at 45 k-points) on 16 vCPUs, summing to 83 s.", "Together these used 48 vCPU-minutes."]}}